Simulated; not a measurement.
{"formula": "Li2Ga2Te3Se", "space_group": "C2", "property": "refractive index and optical absorption", "method": {"name": "r²SCAN+rVV10 by independent particles, moved to HSE06's gap, without excitons, local fields, phonons or spin–orbit coupling", "program": "dft", "known_error": "In our tests on 54 crystals with direct gaps over 1.2 eV, it missed the refractive index measured below the gap by 3% on average, while Abbe numbers were about a quarter too high, and absorption near the edge was often only half the measured."}, "notes": ["If p, d or f levels of Te form a band edge, spin–orbit coupling mixes them, which can shrink the spread between polarisations.", "The onsets share the error of HSE06's gap. In our tests on 150 semiconductors to which it gave 1 to 4 eV, HSE06 missed the measured gap by 0.3 eV on average, and was up to about 1 eV too narrow in ionic ones.", "The remaining notes are on the crystal's structure and ground state.", "The gap in r²SCAN+rVV10 is typically 20 to 30% too narrow, by our tests.", "With spin–orbit coupling a gap in r²SCAN+rVV10 is usually too narrow, so it needn't be nearer the real one than the gap without."], "caution": "Some of these results are doubtful; see the notes after them.", "values": {"refractive_index_at_long_wavelengths": 2.55, "electronic_permittivity": 6.52, "refractive_index_at_589_nm": 2.8, "refractive_index_at_589_nm_by_polarisation": {"along b": 2.77, "at 14° from c": 2.8, "at 13° from a": 2.85}, "birefringence_at_long_wavelengths": 0.034, "birefringence_at_589_nm": 0.078, "abbe_number": null, "onset_of_direct_absorption_at_1_per_μm_eV": 2.79, "onset_above_band_gap_eV": 0.14, "onset_of_direct_absorption_at_10_per_μm_eV": 3.02, "direct_absorption_at_589_nm_per_μm": 0, "efficiency_of_an_ideal_solar_cell_0.5_μm_thick_by_direct_absorption_percent": 7.2}, "structure": {"cell": {"a": 12.929, "b": 6.269, "c": 6.158, "beta": 117.24}, "sites": [["Li", "4c", 0.1136, 0, 0.8467], ["Ga", "4c", 0.1227, 0.5284, 0.3822], ["Te", "2a", 0, 0.2904, 0], ["Te", "4c", 0.2494, 0.2726, 0.7417], ["Se", "2b", 0, 0.7437, 0.5]], "relaxed_in": "r²SCAN+rVV10", "starting_structure": "a calculated one from the Open Quantum Materials Database"}, "ground_state": {"method": "r²SCAN+rVV10", "program": "dft", "energy_above_hull_meV_per_atom": 6, "magnetic_order": "none"}, "notes_on_the_results": {"notes": ["Every transition is moved up by 0.42 eV, which makes the least direct gap 2.70 eV, as in HSE06. The band gap in HSE06 is 2.65 eV, and without phonons nothing is absorbed between the two.", "The transition across r²SCAN+rVV10's least direct gap, at Γ, is allowed: its Kane energy 2|p|²/m is 3.33 eV, as a mean over polarisations.", "Some polarisation reaches 1 per μm at 2.71 eV, and at 2.96 eV all of them do, a spread of 0.25 eV. The first polarisation lies at 5° from a and the last along b, 90° apart.", "Up to 10 eV, the mean ε₂, smoothed by 0.1 eV, has peaks of 7.4 at 3.5 eV and 9.9 at 6.0 eV.", "The mean index rises by 0.2653 from 656 to 486 nm, for an Abbe number of 6.8, which doesn't count, since the crystal absorbs at or near those wavelengths.", "Sunlight (AM1.5G) offers 4.5 mA/cm² above the band gap of 2.65 eV, of which a film 500 nm thick on a mirror, with no reflection at its front, absorbs 3.3. With only the radiative loss of a perfect absorber with that gap, a film's efficiency would be 7.2%.", "Spin–orbit coupling, which is left out, narrows the least direct gap by 0.22 eV, and may move the onsets by as much."]}, "run_times": {"this_property": ["HSE06 single point with band energies (8 atoms, 50 k-points, bands at 8 k-points): 12 s on 16 vCPUs (AMD EPYC).", "r²SCAN+rVV10 single point with independent-particle optics (8 atoms, 75 k-points, 88 bands, k·p interpolation between the k-points): 34 s on 4 vCPUs (AMD EPYC).", "r²SCAN+rVV10 single point with independent-particle optics (8 atoms, 75 k-points, 1 k-point for the optics, 16 empty bands): 32 s on 4 vCPUs (AMD EPYC).", "Together these used 7.6 vCPU-minutes."]}}